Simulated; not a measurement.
{"formula": "Rb4BeH6", "space_group": "Cm", "property": "refractive index and optical absorption", "method": {"name": "r²SCAN by independent particles, moved to HSE06's gap, without excitons, local fields, phonons or spin–orbit coupling", "program": "dft", "known_error": "In our tests on 54 crystals with direct gaps over 1.2 eV, it missed the refractive index measured below the gap by 3% on average, while Abbe numbers were about a quarter too high, and absorption near the edge was often only half the measured."}, "notes": ["Coordinates of k are in the reciprocal axes of the conventional cell.", "The remaining notes are on the crystal's structure and ground state.", "The gap in r²SCAN is typically 20 to 30% too narrow, by our tests."], "values": {"refractive_index_at_long_wavelengths": 1.6, "electronic_permittivity": 2.57, "refractive_index_at_589_nm": 1.64, "refractive_index_at_589_nm_by_polarisation": {"at 13° from c": 1.63, "along b": 1.64, "at 16° from a": 1.65}, "birefringence_at_long_wavelengths": 0.017, "birefringence_at_589_nm": 0.022, "abbe_number": 21, "onset_of_direct_absorption_at_1_per_μm_eV": 4.33, "onset_above_band_gap_eV": 0.13, "onset_of_direct_absorption_at_10_per_μm_eV": 4.41, "direct_absorption_at_589_nm_per_μm": 0, "efficiency_of_an_ideal_solar_cell_0.5_μm_thick_by_direct_absorption_percent": 0.0}, "structure": {"cell": {"a": 11.538, "b": 5.712, "c": 8.224, "beta": 118.99}, "sites": [["Rb", "2a", 0, 0, 0], ["Rb", "2a", 0.2129, 0, 0.7249], ["Rb", "2a", 0.4358, 0, 0.4993], ["Rb", "2a", 0.7425, 0, 0.1546], ["Be", "2a", 0.7426, 0, 0.5306], ["H", "2a", 0.2698, 0, 0.1002], ["H", "2a", 0.4916, 0, 0.8755], ["H", "2a", 0.7355, 0, 0.7041], ["H", "2a", 0.882, 0, 0.5674], ["H", "4b", 0.1759, 0.2919, 0.4214]], "relaxed_in": "r²SCAN", "starting_structure": "a calculated one from the Alexandria database"}, "ground_state": {"method": "r²SCAN", "program": "dft", "energy_above_hull_meV_per_atom": 60, "magnetic_order": "none"}, "notes_on_the_results": {"notes": ["Every transition is moved up by 0.58 eV, which makes the least direct gap 4.33 eV, as in HSE06. The band gap in HSE06 is 4.20 eV, and without phonons nothing is absorbed between the two.", "The transition across r²SCAN's least direct gap, at a point near k = (0.61, 0.4, −0.32), is weak: its Kane energy 2|p|²/m is 0.36 eV, as a mean over polarisations. The first transition at that point whose mean Kane energy is 1 eV or more lies 1.21 eV higher. But absorption is strong just above that gap, so the transition across the least direct gap doesn't describe the edge.", "The polarisations' onsets lie close together: their spread, from where one reaches 1 per μm to where all do, is 0.02 eV.", "Up to 11 eV, the mean ε₂, smoothed by 0.1 eV, has peaks of 2.5 at 5.8 eV and 2.5 at 6.9 eV.", "The onsets share the error of HSE06's gap. In our tests on crystals other than halides to which it gave 4 to 6 eV, HSE06 missed 14 measured band gaps by 0.4 eV on average, nearly always too narrow, and 28 edges of absorption by as much, either way.", "The remaining notes are on the crystal's structure and ground state.", "The crystal's relaxation began in space group Cc with 22 atoms in the primitive cell, and ended within 0.03 Å of the higher symmetry of space group Cm."]}, "run_times": {"this_property": ["HSE06 single point with band energies (11 atoms, 30 k-points, bands at 9 k-points): 17 s on 16 vCPUs (Intel Xeon).", "r²SCAN single point with independent-particle optics (11 atoms, 72 k-points, 36-point k-mesh for the optics, 68 bands, k·p interpolation between the k-points): 41 s on 4 vCPUs (Intel Xeon).", "r²SCAN single point with independent-particle optics (11 atoms, 72 k-points, 1 k-point for the optics, 24 empty bands): 20 s on 4 vCPUs (Intel Xeon).", "Together these used 8.6 vCPU-minutes."]}}